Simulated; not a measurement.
{"formula": "C4H8N4O2", "space_group": "P-1", "property": "electric field gradients and quadrupole couplings", "method": {"name": "r²SCAN+rVV10", "program": "dft", "known_error": "In our tests on 74 crystals, 83 quadrupole couplings of various elements lay typically 10% from the measured ones, and within 25% four times in five, though small ones can be far off."}, "notes": ["The gradients are for atoms at rest. Vzz is the tensor's principal value of largest size. A coupling is the size of eQVzz/h, for the isotope's tabulated quadrupole moment Q (Stone, IAEA, INDC(NDS)-0833, 2021). A site's number counts its element's sites in the structure's order.", "Our tests had no ²H, and no ¹⁴N in a molecule. Where water or a CH₃, NH₃ or NH₄ group turns, a measured coupling is an average, and can be far smaller.", "The remaining notes are on the crystal's structure and ground state.", "In a crystal of molecules, the gap in r²SCAN+rVV10 was typically 35 to 45% narrower than by G₀W₀ in our tests."], "caution": "Some of these results are doubtful; see the notes after them.", "structure": {"cell": {"a": 3.851, "b": 8.559, "c": 9.493, "alpha": 83.97, "beta": 87.32, "gamma": 80.16}, "sites": [["C", "2i", 0.0796, 0.4409, 0.2164], ["C", "2i", 0.0919, 0.2381, 0.4116], ["C", "2i", 0.1331, 0.8042, 0.7978], ["C", "2i", 0.1598, 0.3893, 0.356], ["H", "2i", 0.1198, 0.6229, 0.963], ["H", "2i", 0.1258, 0.0678, 0.5817], ["H", "2i", 0.2769, 0.4639, 0.4187], ["H", "2i", 0.2414, 0.2825, 0.8418], ["H", "2i", 0.3017, 0.2359, 0.6066], ["H", "2i", 0.3472, 0.9975, 0.8351], ["H", "2i", 0.3579, 0.8523, 0.9781], ["H", "2i", 0.3666, 0.7144, 0.1873], ["O", "2i", 0.1288, 0.5731, 0.149], ["O", "2i", 0.4651, 0.2105, 0.8281], ["N", "2i", 0.0523, 0.8576, 0.6657], ["N", "2i", 0.0699, 0.6599, 0.8579], ["N", "2i", 0.1616, 0.1812, 0.5457], ["N", "2i", 0.2776, 0.8934, 0.8784]], "relaxed_in": "r²SCAN+rVV10", "starting_structure": "a measured one from the Crystallography Open Database"}, "values": {"sites": {"C1": {"Vzz_1e21_V_per_m2": -3.0, "asymmetry": 0.69}, "C2": {"Vzz_1e21_V_per_m2": 3.23, "asymmetry": 0.56}, "C3": {"Vzz_1e21_V_per_m2": 2.31, "asymmetry": 0.79}, "C4": {"Vzz_1e21_V_per_m2": -0.54, "asymmetry": 0.43}, "H1": {"Vzz_1e21_V_per_m2": 2.66, "asymmetry": 0.23, "isotope": "2H", "quadrupole_coupling_size_MHz": 0.184, "highest_NQR_line_MHz": 0.149}, "H2": {"Vzz_1e21_V_per_m2": 2.9, "asymmetry": 0.22, "isotope": "2H", "quadrupole_coupling_size_MHz": 0.2, "highest_NQR_line_MHz": 0.161}, "H3": {"Vzz_1e21_V_per_m2": 2.98, "asymmetry": 0.12, "isotope": "2H", "quadrupole_coupling_size_MHz": 0.206, "highest_NQR_line_MHz": 0.161}, "H4": {"Vzz_1e21_V_per_m2": 3.4, "asymmetry": 0.12, "isotope": "2H", "quadrupole_coupling_size_MHz": 0.235, "highest_NQR_line_MHz": 0.184}, "H5": {"Vzz_1e21_V_per_m2": 3.66, "asymmetry": 0.15, "isotope": "2H", "quadrupole_coupling_size_MHz": 0.253, "highest_NQR_line_MHz": 0.2}, "H6": {"Vzz_1e21_V_per_m2": 3.32, "asymmetry": 0.18, "isotope": "2H", "quadrupole_coupling_size_MHz": 0.229, "highest_NQR_line_MHz": 0.182}, "H7": {"Vzz_1e21_V_per_m2": 3.19, "asymmetry": 0.21, "isotope": "2H", "quadrupole_coupling_size_MHz": 0.22, "highest_NQR_line_MHz": 0.177}, "H8": {"Vzz_1e21_V_per_m2": 3.3, "asymmetry": 0.11, "isotope": "2H", "quadrupole_coupling_size_MHz": 0.228, "highest_NQR_line_MHz": 0.178}, "O1": {"Vzz_1e21_V_per_m2": 12.9, "asymmetry": 0.78, "isotope": "17O", "quadrupole_coupling_size_MHz": 7.99, "highest_NQR_line_MHz": 2.19}, "O2": {"Vzz_1e21_V_per_m2": -12.3, "asymmetry": 0.84, "isotope": "17O", "quadrupole_coupling_size_MHz": 7.63, "highest_NQR_line_MHz": 2.07}, "N1": {"Vzz_1e21_V_per_m2": 6.08, "asymmetry": 0.89, "Vzz_axis": "at 31° to its shortest bond (to C)", "isotope": "14N", "quadrupole_coupling_size_MHz": 3.01, "highest_NQR_line_MHz": 2.92}, "N2": {"Vzz_1e21_V_per_m2": -6.55, "asymmetry": 0.37, "Vzz_axis": "at 89° to the line to its nearest atom, an H", "isotope": "14N", "quadrupole_coupling_size_MHz": 3.24, "highest_NQR_line_MHz": 2.73}, "N3": {"Vzz_1e21_V_per_m2": -7.04, "asymmetry": 0.35, "Vzz_axis": "at 86° to the line to its nearest atom, an H", "isotope": "14N", "quadrupole_coupling_size_MHz": 3.48, "highest_NQR_line_MHz": 2.91}, "N4": {"Vzz_1e21_V_per_m2": -7.85, "asymmetry": 0.36, "Vzz_axis": "at 87° to the line to its nearest atom, an H", "isotope": "14N", "quadrupole_coupling_size_MHz": 3.88, "highest_NQR_line_MHz": 3.25}}}, "ground_state": {"method": "r²SCAN+rVV10", "program": "dft", "energy_above_hull_meV_per_atom": 66, "magnetic_order": "none"}, "notes_on_the_results": {"notes": ["By Löwdin's projections, N2's p orbital along the axis of Vzz holds 1.57 electrons, and the two across it 1.25 each on average; N3's p orbital along the axis of Vzz holds 1.65 electrons, and the two across it 1.29 each on average; N4's p orbital along the axis of Vzz holds 1.68 electrons, and the two across it 1.29 each on average. These counts move charge from anions to cations, so they compare only between sites with like neighbours, and to about 0.03 electron. In our tests such counts followed large changes of a gradient, but not always those of about 10%.", "Where the asymmetry is near 1, Vzz's sign and axis say little."]}, "run_times": {"this_property": ["r²SCAN+rVV10 single point with electric field gradients (36 atoms, 144 k-points): 11 s on 16 vCPUs (AMD EPYC).", "r²SCAN+rVV10 single point (36 atoms, 144 k-points): 15 s on 16 vCPUs (AMD EPYC).", "Together these used 6.9 vCPU-minutes."]}}